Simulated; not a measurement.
{"material": "amorphous SiO₂/largely crystalline HfO₂ with an oxide layer of 50% Al and 50% Bi", "family": "dipole layers between amorphous silica and largely crystalline hafnia", "design": {"dopant": "Bi", "codopant": "Al", "share": 50}, "added_cations_1e14_per_cm2": {"Al": 3.63, "Bi": 3.63}, "method": "Learned potentials made this structure. NEP89 quenched the two films, and PET-MAD relaxed them, and then, with every mass set to 25 u, melted the middle of the stack at 5000 K, held it at 3200 K for 4.5 ps, cooled it to 1400 K in 9 ps and then to 100 K, and relaxed it. r²SCAN at 500 eV (PAW, Γ point, dipole correction) then relaxed it for up to 12 steps, towards 0.12 eV/Å. Atoms tagged 0 stayed where the potentials put them, and those tagged 2 moved as one body. The undoped stacks' and crystalline oxides' values were calculated beforehand in the DFT code, with the same PAW files. A threshold shift is the vacuum step of a blank, which is the same stack with a layer of HfO₂, less this stack's.", "check_against_measurements": "This method missed its check: for six elements, differences between mean shifts were 0.32 V off, where 0.25 was allowed and predicting no change gives 0.44. That supports a large change's direction, and not its size. The other quantities are unchecked. Measured with Al alone, in other stacks: +40 mV for each 10¹⁴/cm² (Suarez-Segovia et al., IEEE Electron Device Letters), and +0.12 V for 0.56 nm of its oxide (Zheng et al., IEEE Transactions on Electron Devices, 2022). No measured shift was compared for Bi.", "limits": "There is no silicon channel, gate metal or fixed charge, and the layer was put at the interface by hand. The potentials have no explicit long-range electrostatics. PET-MAD's energies favour large dipoles more than r²SCAN's do, so it probably exaggerates differences between layers. The slab's free faces can set its gap. The melt's height is fixed by an assumed volume for each oxide, which the added thickness mostly repeats.", "note": "This is one small glass. Its step scatters from glass to glass by 0.6 to 1.2 V, depending on the layer, so only the mean of many is a prediction. A state's shares are as the DFT code divides it among the atoms, and another division would give other shares.", "zero_of_the_shifts": "The blank only adds HfO₂ to HfO₂, which should shift nothing, yet its vacuum step lies 0.26 ± 0.05 V from that of the stack with no layer, for an unknown cause. So the zero of these shifts is unsure by about that much, and those from the blank were mostly more negative than the measured ones.", "threshold_shift_of_all_cells_V": {"mean": -0.333, "standard_error": 0.073, "cells": 126, "mean_from_the_stack_with_no_layer": -0.07}, "left_out_of_the_mean_because": "the gap was under 0.2 eV", "r2SCAN": {"vacuum_step_hafnia_less_silica_eV": -3.433, "slab_gap_eV": 0.055, "highest_filled_state_shares": {"Si": 0.06, "O": 0.94, "Hf": 0.0, "Bi": 0.0, "Al": 0.0}, "lowest_empty_state_shares": {"Si": 0.02, "O": 0.43, "Hf": 0.03, "Bi": 0.52, "Al": 0.01}, "threshold_shift_V": 1.031, "largest_force_left_eV_per_angstrom": 0.12, "dopants": {"Al": {"effective_coordination_number": 4.15, "oxygen_bond_angstrom": 1.789, "share_of_its_oxygens_on_Si": 0.18, "share_of_its_oxygens_on_Hf": 0.82}, "Bi": {"effective_coordination_number": 3.52, "oxygen_bond_angstrom": 2.189, "share_of_its_oxygens_on_Si": 0.38, "share_of_its_oxygens_on_Hf": 0.69}}, "Si_O_Si_bridges": 42, "oxygens_on_one_Si": 12, "O_O_bonds": 0}, "structure_from_the_learned_potentials": {"cell_angstrom": [10.5, 10.5, 29.0], "elements": "Si O O O O O Si Si Si O O Si O O O O Si O Si O O Si Si O O O Si O O Si O O Si Si O Si O Si O O Si Si Si O O O O O Si O O O O O O O O O Si O O O Si O Si O Si O O O Si O Hf Hf Hf O O O O O O O O O O O O Hf Hf Hf O O Hf Hf Hf O Hf Hf O Hf Hf O O O O O Hf O O O Hf Hf O Hf O O O Hf O Hf O O O O O O O O Hf O O O O O O Hf Hf Hf O Hf O O O O O O Bi Bi O Bi Al O Al Al Bi O O O O O O O Al O", "tags": "11100010111010010101100000010100011110001100100101010010101101101001010122221122211221111112112221212121112211112111221221111222221221212221112211111111111111111111", "positions_angstrom": [[7.94, 4.371, 11.074], [8.763, 5.163, 9.875], [5.879, 9.165, 9.996], [1.648, 9.165, 5.554], [3.771, 7.743, 5.177], [7.476, 1.032, 5.818], [3.876, 0.821, 11.871], [8.667, 5.42, 8.231], [4.106, 6.356, 15.415], [3.361, 1.398, 13.288], [6.667, 3.632, 10.426], [5.131, 8.196, 5.964], [0.416, 0.092, 12.617], [7.151, 5.95, 8.111], [3.136, 3.356, 7.12], [2.64, 7.504, 12.316], [9.757, 3.975, 6.208], [7.282, 5.109, 12.379], [4.71, 3.02, 7.092], [4.642, 1.952, 11.044], [2.115, 4.228, 9.307], [0.182, 9.459, 6.17], [2.316, 7.725, 5.873], [6.136, 0.165, 7.84], [9.752, 8.157, 5.833], [8.655, 4.036, 7.397], [6.038, 0.501, 6.28], [0.945, 8.715, 10.754], [9.465, 2.635, 5.403], [2.059, 4.718, 10.821], [4.958, 1.707, 6.154], [1.26, 6.576, 5.454], [10.224, 6.617, 6.018], [1.965, 7.494, 10.811], [9.604, 8.54, 13.976], [5.847, 2.325, 9.99], [5.482, 10.337, 16.849], [5.891, 5.716, 7.122], [1.317, 1.88, 8.421], [0.708, 3.971, 6.925], [6.932, 10.171, 9.17], [3.923, 6.502, 12.307], [0.189, 0.71, 8.58], [9.818, 6.382, 7.59], [9.979, 0.456, 14.985], [0.458, 9.828, 7.746], [9.933, 0.17, 5.455], [6.868, 1.086, 10.033], [9.016, 1.282, 6.171], [1.464, 3.576, 11.783], [6.062, 6.858, 5.948], [0.061, 0.576, 10.176], [9.345, 1.273, 7.792], [4.539, 5.926, 8.013], [3.259, 7.581, 9.812], [2.402, 7.455, 7.483], [7.247, 8.836, 12.281], [9.585, 5.311, 5.28], [1.046, 10.268, 11.132], [3.529, 5.194, 11.415], [4.741, 8.423, 7.534], [1.173, 6.092, 10.729], [0.125, 9.845, 14.035], [5.104, 2.772, 8.636], [5.826, 8.839, 11.553], [5.697, 9.625, 5.457], [1.774, 3.389, 7.99], [9.02, 3.299, 11.687], [5.662, 4.224, 6.522], [1.828, 3.576, 14.794], [3.788, 7.325, 8.29], [8.333, 9.505, 8.979], [4.464, 4.494, 23.384], [7.964, 9.747, 23.402], [6.214, 1.83, 22.287], [7.964, 0.715, 22.009], [6.898, 9.275, 15.009], [7.747, 3.622, 14.926], [6.215, 8.452, 23.771], [4.465, 3.241, 21.799], [7.968, 8.496, 21.816], [1.48, 9.185, 14.678], [4.821, 10.002, 12.245], [6.212, 5.642, 23.816], [6.21, 0.396, 23.823], [7.339, 6.826, 14.642], [6.28, 7.406, 20.188], [9.962, 0.459, 17.007], [4.329, 3.334, 19.748], [2.883, 1.111, 17.844], [6.284, 2.34, 20.073], [4.464, 0.714, 22.002], [6.377, 7.776, 16.215], [2.937, 5.988, 18.586], [4.463, 9.748, 23.399], [0.963, 0.715, 22.002], [0.964, 4.496, 23.389], [9.434, 6.043, 18.484], [4.466, 8.494, 21.815], [4.479, 8.706, 19.63], [7.962, 4.494, 23.387], [4.378, 7.983, 15.458], [2.714, 0.398, 23.82], [5.538, 5.795, 15.972], [0.96, 6.036, 17.865], [2.85, 5.887, 16.3], [2.715, 7.084, 22.296], [9.71, 3.202, 23.762], [10.301, 8.904, 17.035], [7.607, 2.775, 17.768], [6.361, 0.998, 18.171], [0.963, 2.877, 19.645], [9.717, 8.454, 23.772], [8.123, 3.303, 19.7], [9.457, 5.057, 16.587], [4.9, 3.477, 14.404], [7.964, 5.97, 22.004], [9.713, 1.833, 22.291], [4.606, 2.154, 18.145], [9.715, 7.085, 22.297], [2.716, 5.643, 23.817], [2.771, 1.922, 20.071], [9.654, 1.995, 20.178], [8.229, 0.221, 17.86], [2.972, 7.301, 20.019], [2.715, 3.203, 23.754], [0.959, 3.242, 21.805], [9.715, 0.398, 23.823], [2.714, 1.831, 22.285], [7.963, 3.242, 21.802], [7.599, 7.263, 17.805], [9.714, 5.643, 23.817], [0.965, 5.967, 22.003], [7.598, 5.161, 19.16], [0.964, 8.493, 21.815], [0.936, 4.171, 16.452], [0.964, 9.749, 23.398], [6.214, 7.085, 22.295], [6.213, 3.2, 23.756], [6.418, 4.782, 14.169], [6.057, 10.065, 19.56], [9.537, 7.202, 20.064], [4.465, 5.967, 21.998], [2.714, 8.455, 23.769], [3.211, 1.316, 15.869], [5.205, 7.346, 11.855], [8.058, 8.862, 19.668], [0.002, 2.737, 12.942], [2.539, 4.486, 19.832], [4.587, 10.2, 14.936], [3.372, 2.645, 14.557], [3.292, 9.867, 18.595], [7.822, 8.335, 13.803], [8.54, 3.501, 16.427], [0.544, 7.571, 15.686], [4.866, 5.048, 18.868], [0.877, 1.024, 18.312], [4.173, 5.959, 13.83], [1.969, 3.22, 17.769], [4.919, 7.428, 18.058], [10.073, 2.598, 16.486], [9.993, 4.27, 19.236], [6.213, 6.265, 18.808], [2.568, 0.275, 11.063]]}, "structure_after_r2SCAN": {"cell_angstrom": [10.5, 10.5, 29.0], "elements": "Si O O O O O Si Si Si O O Si O O O O Si O Si O O Si Si O O O Si O O Si O O Si Si O Si O Si O O Si Si Si O O O O O Si O O O O O O O O O Si O O O Si O Si O Si O O O Si O Hf Hf Hf O O O O O O O O O O O O Hf Hf Hf O O Hf Hf Hf O Hf Hf O Hf Hf O O O O O Hf O O O Hf Hf O Hf O O O Hf O Hf O O O O O O O O Hf O O O O O O Hf Hf Hf O Hf O O O O O O Bi Bi O Bi Al O Al Al Bi O O O O O O O Al O", "tags": "11100010111010010101100000010100011110001100100101010010101101101001010122221122211221111112112221212121112211112111221221111222221221212221112211111111111111111111", "positions_angstrom": [[8.102, 4.274, 10.99], [8.862, 5.152, 9.848], [6.093, 9.232, 10.004], [1.648, 9.165, 5.554], [3.771, 7.743, 5.177], [7.476, 1.032, 5.818], [4.133, 0.757, 11.892], [8.667, 5.42, 8.231], [4.731, 6.512, 15.326], [3.789, 1.403, 13.325], [6.74, 3.656, 10.418], [5.131, 8.196, 5.964], [0.617, 0.391, 12.617], [7.151, 5.95, 8.111], [3.136, 3.356, 7.12], [2.956, 7.445, 12.4], [9.757, 3.975, 6.208], [7.652, 5.019, 12.38], [4.71, 3.02, 7.092], [4.883, 1.855, 11.024], [2.094, 4.223, 9.342], [0.182, 9.459, 6.17], [2.316, 7.725, 5.873], [6.136, 0.165, 7.84], [9.752, 8.157, 5.833], [8.655, 4.036, 7.397], [6.038, 0.501, 6.28], [1.137, 8.76, 11.074], [9.465, 2.635, 5.403], [2.179, 4.736, 10.854], [4.958, 1.707, 6.154], [1.26, 6.576, 5.454], [10.224, 6.617, 6.018], [2.152, 7.529, 10.958], [10.098, 8.699, 13.927], [5.984, 2.318, 9.911], [6.297, 10.642, 16.849], [5.891, 5.716, 7.122], [1.317, 1.88, 8.421], [0.708, 3.971, 6.925], [7.108, 10.199, 9.08], [4.233, 6.44, 12.257], [0.189, 0.71, 8.58], [9.818, 6.382, 7.59], [10.417, 0.612, 15.073], [0.458, 9.828, 7.746], [9.933, 0.17, 5.455], [7.094, 1.165, 9.883], [9.016, 1.282, 6.171], [1.568, 3.662, 11.895], [6.062, 6.858, 5.948], [0.196, 0.528, 10.179], [9.345, 1.273, 7.792], [4.539, 5.926, 8.013], [3.32, 7.624, 9.83], [2.402, 7.455, 7.483], [7.446, 8.816, 12.356], [9.585, 5.311, 5.28], [1.237, 10.356, 11.16], [3.7, 5.15, 11.412], [4.741, 8.423, 7.534], [1.335, 6.14, 10.871], [0.519, 10.07, 14.022], [5.104, 2.772, 8.636], [6.067, 8.8, 11.519], [5.697, 9.625, 5.457], [1.774, 3.389, 7.99], [9.168, 3.121, 11.487], [5.662, 4.224, 6.522], [2.626, 3.711, 14.883], [3.788, 7.325, 8.29], [8.477, 9.516, 8.884], [5.383, 4.678, 23.413], [8.883, 9.93, 23.431], [7.132, 2.014, 22.316], [8.883, 0.898, 22.039], [7.609, 9.289, 15.076], [8.537, 3.724, 14.926], [7.134, 8.636, 23.801], [5.384, 3.425, 21.828], [8.886, 8.68, 21.846], [1.951, 9.466, 14.52], [5.033, 9.905, 12.263], [7.13, 5.825, 23.846], [7.129, 0.579, 23.852], [7.998, 6.826, 14.596], [7.178, 7.575, 20.21], [10.799, 0.637, 17.056], [5.217, 3.523, 19.777], [3.771, 1.268, 17.861], [7.172, 2.49, 20.115], [5.383, 0.898, 22.031], [7.115, 7.738, 16.21], [3.77, 6.161, 18.617], [5.382, 9.932, 23.428], [1.882, 0.899, 22.032], [1.882, 4.679, 23.419], [10.306, 6.186, 18.513], [5.385, 8.677, 21.845], [5.374, 8.864, 19.648], [8.881, 4.678, 23.417], [5.118, 8.121, 15.395], [3.633, 0.582, 23.849], [6.124, 5.852, 15.896], [1.796, 6.17, 17.993], [3.518, 6.11, 16.301], [3.634, 7.268, 22.326], [10.629, 3.386, 23.792], [11.137, 9.08, 17.032], [8.434, 2.972, 17.787], [7.214, 1.189, 18.207], [1.856, 3.031, 19.661], [10.636, 8.638, 23.802], [9.02, 3.444, 19.722], [10.279, 5.206, 16.603], [5.595, 3.378, 14.408], [8.883, 6.153, 22.033], [10.632, 2.016, 22.32], [5.466, 2.358, 18.176], [10.634, 7.269, 22.327], [3.634, 5.826, 23.846], [3.673, 2.112, 20.124], [10.559, 2.147, 20.223], [9.113, 0.44, 17.981], [3.877, 7.463, 20.06], [3.634, 3.386, 23.784], [1.878, 3.426, 21.835], [10.634, 0.581, 23.853], [3.633, 2.015, 22.315], [8.882, 3.426, 21.831], [8.425, 7.319, 17.77], [10.632, 5.826, 23.847], [1.884, 6.151, 22.032], [8.476, 5.311, 19.28], [1.883, 8.676, 21.845], [1.79, 4.342, 16.494], [1.883, 9.933, 23.427], [7.133, 7.268, 22.325], [7.132, 3.384, 23.786], [7.02, 4.737, 14.216], [6.95, 10.218, 19.578], [10.423, 7.366, 20.091], [5.384, 6.151, 22.028], [3.633, 8.638, 23.799], [3.961, 1.357, 15.896], [5.474, 7.275, 11.688], [8.937, 9.014, 19.678], [0.02, 2.828, 12.938], [3.433, 4.66, 19.864], [5.53, 10.367, 14.895], [3.994, 2.642, 14.548], [4.194, 10.041, 18.668], [8.344, 8.352, 13.726], [9.38, 3.654, 16.431], [1.219, 7.8, 15.554], [5.745, 5.234, 18.895], [1.774, 1.188, 18.335], [4.674, 5.988, 13.789], [2.847, 3.386, 17.802], [5.803, 7.596, 18.058], [10.904, 2.744, 16.556], [10.858, 4.4, 19.252], [7.107, 6.41, 18.858], [2.771, 0.306, 11.117]]}, "run_times": ["melt and quench of 2 cells with the learned potential PET-MAD, 64 runs (164 atoms): 3,528 to 5,524 s each on 4 vCPUs (AMD EPYC).", "r²SCAN relaxation, 128 runs (164 atoms): 132 to 892 s each on 16 vCPUs (AMD EPYC, Intel Xeon).", "HSE06 single point, 4 runs (164 atoms): 434 to 742 s each on 16 vCPUs (AMD EPYC, Intel Xeon)."]}